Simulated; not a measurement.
{"material": "amorphous Y₂Zn₂O₅ on 4H-SiC", "family": "amorphous insulators on GaN and silicon carbide", "design": {"channel": "4H-SiC", "host": "Y", "guest": "Zn", "share": 0.5, "nitrogen": 0}, "what": "one cell of amorphous Y₂Zn₂O₅", "formula": "Y26Zn26O65", "method": "Quenched from the melt with the learned potential PET-MAD, which also gave the vibrations, and relaxed with its cell in r²SCAN (our DFT code). The gap with vibrations is from one snapshot, so its difference from the gap at rest is noisy. A gap is at Γ. It passes over one filled level for every 20 anions, and up to as many empty ones that are spread over fewer than ten atoms. The optical permittivity is from r²SCAN in VASP.", "check_against_measurements": {"summary": "Barriers for holes were compared with 18 photoemission values from three groups, mostly of simple oxides on GaN. A change of insulator within one group's values was 0.63 eV off, against 1.03 eV for predicting no change, but among the metal oxides alone it was hardly better than predicting no change. Barriers for electrons failed the same check (1.6 eV off, no better than no change), and oxynitrides, the interface's own dipole and the other properties are unchecked.", "properties": {"barrier for holes": {"bar": "missed, with an error in a change of 0.63 eV, where 0.5 was allowed and predicting no change gives 1.03", "least_change_taken_as_resolved": "0.65 eV"}}, "failed": {"barrier for electrons": "an error in a change of 1.63 eV, against a bar of 0.50 and 1.60 for predicting no change"}}, "known_limit": "Against 12 measured cases on GaN and SiC, ten of this method's conduction edges were within about 0.8 eV, as often high as low. MgO's was about 3 eV too low, and that of an oxide of Al and Ti 1.5 eV too high. So a change in the barrier for electrons between insulators was no better than predicting none.", "caveats": ["By our own rule, a cell is partly crystallised if its cations' strongest Bragg peak is over half a perfect crystal's. Glassy ones have 0.15 to 0.4 of it, and some lie between.", "The hybrid's gaps of these glasses can miss those of real films by about 2 eV either way. Silica's is 9.9 eV against a measured 8.9 (Afanas'ev and Stesmans, 2000), and MgO's barriers on GaN are 2.3 eV for holes and 0.1 for electrons, against a measured 1.2 and 2.8 (Supardan and colleagues, 2019)."], "quench_ps": 13.8, "partly_crystallised": false, "density_g_cm3": 5.136, "optical_permittivity_zz": 3.821, "gap_ev": {"r2scan": 2.767, "hse06": 3.883, "dielectric_dependent_pbe0": 4.726, "dielectric_dependent_pbe0_with_vibrations": 4.514}, "cations": {"Y": {"anions_around": 6.423, "median_bond_angstrom": 2.303}, "Zn": {"anions_around": 3.769, "median_bond_angstrom": 1.959}}, "largest_force_left_ev_angstrom": 0.025, "structure_from_learned_potential": {"lattice_angstrom": [[11.804, 0.0, 0.0], [0.0, 11.804, 0.0], [0.0, 0.0, 11.804]], "sites_fractional": [["O", 0.2998, 0.2168, 0.4465], ["Y", 0.1967, 0.8059, 0.6585], ["Zn", 0.6484, 0.7103, 0.6634], ["O", 0.6779, 0.4058, 0.4592], ["Y", 0.035, 0.7867, 0.9636], ["O", 0.6468, 0.3538, 0.1743], ["Zn", 0.0305, 0.1735, 0.6109], ["Zn", 0.4924, 0.4114, 0.1792], ["Zn", 0.2072, 0.0403, 0.8027], ["Zn", 0.4416, 0.1811, 0.7512], ["O", 0.6565, 0.8342, 0.7705], ["Y", 0.7889, 0.0033, 0.0401], ["O", 0.2537, 0.5623, 0.1935], ["Zn", 0.988, 0.6672, 0.4336], ["O", 0.8998, 0.0529, 0.5825], ["O", 0.102, 0.3726, 0.2997], ["Y", 0.0695, 0.5364, 0.1744], ["Y", 0.2974, 0.4954, 0.3663], ["O", 0.028, 0.7564, 0.5631], ["Zn", 0.0379, 0.4152, 0.461], ["O", 0.3661, 0.7456, 0.6153], ["O", 0.3416, 0.9175, 0.2902], ["O", 0.8396, 0.8617, 0.3928], ["O", 0.1794, 0.8418, 0.0851], ["O", 0.4761, 0.2421, 0.5942], ["Zn", 0.5589, 0.8112, 0.9736], ["O", 0.9163, 0.4241, 0.1525], ["O", 0.1143, 0.9847, 0.661], ["Zn", 0.4643, 0.958, 0.1988], ["O", 0.4482, 0.4179, 0.0184], ["O", 0.5354, 0.0537, 0.7997], ["Zn", 0.5339, 0.0586, 0.9641], ["O", 0.9968, 0.1977, 0.7759], ["O", 0.1205, 0.7085, 0.8029], ["O", 0.9515, 0.3099, 0.5539], ["O", 0.3051, 0.9046, 0.7948], ["Zn", 0.9044, 0.206, 0.9243], ["Y", 0.8083, 0.1948, 0.4956], ["Zn", 0.5605, 0.5249, 0.4189], ["O", 0.1492, 0.1718, 0.194], ["Zn", 0.6929, 0.9522, 0.3551], ["Zn", 0.5286, 0.1113, 0.5149], ["Y", 0.6028, 0.3746, 0.6356], ["Y", 0.9428, 0.6705, 0.7138], ["O", 0.557, 0.5665, 0.7051], ["Y", 0.9692, 0.2611, 0.2036], ["Y", 0.3235, 0.8067, 0.9636], ["Zn", 0.7027, 0.5502, 0.7968], ["O", 0.6882, 0.6234, 0.3743], ["O", 0.646, 0.1441, 0.0404], ["O", 0.0114, 0.4978, 0.7515], ["O", 0.9153, 0.5198, 0.4188], ["Y", 0.2584, 0.0571, 0.5434], ["O", 0.431, 0.475, 0.5133], ["O", 0.6434, 0.5135, 0.9412], ["Y", 0.8985, 0.3556, 0.7316], ["Y", 0.8388, 0.5239, 0.0044], ["O", 0.7712, 0.0201, 0.2225], ["O", 0.9373, 0.8933, 0.0834], ["O", 0.4716, 0.7163, 0.0911], ["O", 0.7654, 0.4652, 0.676], ["Y", 0.6294, 0.7001, 0.1999], ["Y", 0.4847, 0.8792, 0.7153], ["O", 0.191, 0.4413, 0.5088], ["Y", 0.0883, 0.0158, 0.1013], ["Y", 0.4616, 0.5582, 0.8801], ["O", 0.9375, 0.138, 0.0674], ["O", 0.0588, 0.6792, 0.2918], ["O", 0.2797, 0.1669, 0.7119], ["O", 0.9202, 0.8361, 0.8218], ["Zn", 0.39, 0.2009, 0.317], ["O", 0.7044, 0.833, 0.0305], ["Zn", 0.223, 0.3084, 0.145], ["O", 0.0186, 0.6054, 0.0077], ["Y", 0.1899, 0.8172, 0.2888], ["Y", 0.6655, 0.1759, 0.2346], ["O", 0.3257, 0.6872, 0.3657], ["Zn", 0.9004, 0.8932, 0.2432], ["Zn", 0.7268, 0.7603, 0.4614], ["O", 0.659, 0.1007, 0.4248], ["O", 0.7965, 0.6797, 0.593], ["Y", 0.0109, 0.9393, 0.4784], ["O", 0.5548, 0.2904, 0.812], ["Y", 0.7746, 0.4589, 0.2851], ["Y", 0.3088, 0.3454, 0.609], ["O", 0.8265, 0.261, 0.3161], ["Y", 0.9513, 0.0079, 0.7672], ["O", 0.4516, 0.9414, 0.0309], ["Y", 0.6247, 0.3315, 0.9766], ["O", 0.4929, 0.1183, 0.2392], ["O", 0.5741, 0.8556, 0.2972], ["O", 0.4325, 0.9884, 0.5551], ["O", 0.0917, 0.1206, 0.4681], ["Zn", 0.3079, 0.4908, 0.0581], ["O", 0.2946, 0.6183, 0.9509], ["O", 0.0924, 0.9951, 0.9119], ["Zn", 0.7683, 0.7953, 0.8775], ["O", 0.1646, 0.4074, 0.0306], ["O", 0.3517, 0.3457, 0.2453], ["O", 0.7663, 0.5935, 0.1542], ["O", 0.2068, 0.887, 0.4777], ["Zn", 0.3995, 0.5904, 0.6336], ["O", 0.051, 0.9481, 0.2884], ["O", 0.3228, 0.4824, 0.7467], ["Y", 0.426, 0.8298, 0.4388], ["O", 0.8194, 0.3466, 0.9152], ["O", 0.8232, 0.6402, 0.8579], ["Y", 0.1544, 0.5287, 0.8637], ["O", 0.4681, 0.7455, 0.8575], ["Zn", 0.6795, 0.1384, 0.7748], ["O", 0.5838, 0.7988, 0.5404], ["Zn", 0.1581, 0.2216, 0.3591], ["O", 0.8028, 0.0759, 0.8639], ["Zn", 0.3833, 0.6653, 0.2123], ["Zn", 0.7861, 0.5282, 0.5232], ["O", 0.4992, 0.5502, 0.2665], ["O", 0.7326, 0.2351, 0.657]]}, "structure_after_r2scan": {"lattice_angstrom": [[11.968, -0.179, -0.077], [-0.179, 11.624, -0.014], [-0.077, -0.014, 11.742]], "sites_fractional": [["O", 0.3031, 0.2191, 0.4479], ["Y", 0.1957, 0.8054, 0.6567], ["Zn", 0.6358, 0.709, 0.6389], ["O", 0.661, 0.4388, 0.4592], ["Y", 0.0181, 0.7821, 0.9594], ["O", 0.6355, 0.3644, 0.1816], ["Zn", 0.0313, 0.1805, 0.6094], ["Zn", 0.4857, 0.422, 0.1942], ["Zn", 0.201, 0.0485, 0.8068], ["Zn", 0.4466, 0.1928, 0.7615], ["O", 0.6535, 0.8466, 0.7272], ["Y", 0.7852, 0.0059, 0.0598], ["O", 0.2449, 0.5924, 0.2065], ["Zn", 0.9935, 0.6646, 0.4358], ["O", 0.9046, 0.0495, 0.5776], ["O", 0.0896, 0.372, 0.3014], ["Y", 0.061, 0.5251, 0.1714], ["Y", 0.2923, 0.4984, 0.3798], ["O", 0.0319, 0.7569, 0.5629], ["Zn", 0.0317, 0.4116, 0.4611], ["O", 0.3696, 0.7502, 0.6358], ["O", 0.3854, 0.8266, 0.267], ["O", 0.8533, 0.8566, 0.38], ["O", 0.1687, 0.8343, 0.0815], ["O", 0.4784, 0.2299, 0.5976], ["Zn", 0.5427, 0.8172, 0.9863], ["O", 0.9104, 0.403, 0.1441], ["O", 0.1168, 0.9831, 0.6589], ["Zn", 0.4842, 0.9462, 0.2038], ["O", 0.4436, 0.4258, 0.0323], ["O", 0.5385, 0.0656, 0.8145], ["Zn", 0.5282, 0.0555, 0.9795], ["O", 0.9956, 0.2001, 0.7752], ["O", 0.1369, 0.7208, 0.8187], ["O", 0.9425, 0.3103, 0.5573], ["O", 0.3019, 0.9192, 0.787], ["Zn", 0.902, 0.202, 0.9245], ["Y", 0.8045, 0.1873, 0.5017], ["Zn", 0.5675, 0.5703, 0.4185], ["O", 0.1367, 0.1654, 0.2042], ["Zn", 0.7413, 0.9664, 0.3328], ["Zn", 0.5364, 0.1048, 0.5139], ["Y", 0.5892, 0.3841, 0.6312], ["Y", 0.9309, 0.6674, 0.7061], ["O", 0.5552, 0.5747, 0.7158], ["Y", 0.9463, 0.2393, 0.2166], ["Y", 0.2954, 0.81, 0.9438], ["Zn", 0.6955, 0.559, 0.8014], ["O", 0.6949, 0.6354, 0.3203], ["O", 0.6415, 0.1467, 0.0515], ["O", 0.0001, 0.5019, 0.7664], ["O", 0.9138, 0.5206, 0.4238], ["Y", 0.2715, 0.065, 0.5545], ["O", 0.422, 0.4692, 0.536], ["O", 0.6532, 0.5151, 0.9523], ["Y", 0.8896, 0.3531, 0.7335], ["Y", 0.851, 0.5128, 0.9887], ["O", 0.8113, 0.0847, 0.2318], ["O", 0.9251, 0.8819, 0.0906], ["O", 0.5176, 0.6801, 0.0834], ["O", 0.7602, 0.4675, 0.6832], ["Y", 0.6841, 0.7209, 0.1535], ["Y", 0.4781, 0.8913, 0.7298], ["O", 0.1814, 0.4225, 0.5193], ["Y", 0.0818, 0.008, 0.1069], ["Y", 0.4641, 0.5635, 0.8989], ["O", 0.9454, 0.1317, 0.0603], ["O", 0.0331, 0.6838, 0.2798], ["O", 0.2831, 0.1729, 0.7236], ["O", 0.9219, 0.8323, 0.8022], ["Zn", 0.3837, 0.2057, 0.312], ["O", 0.7002, 0.8443, 0.9921], ["Zn", 0.2054, 0.3008, 0.1447], ["O", 0.0246, 0.5988, 0.0026], ["Y", 0.1976, 0.7851, 0.2774], ["Y", 0.6559, 0.1859, 0.2453], ["O", 0.2707, 0.6756, 0.4212], ["Zn", 0.9422, 0.8202, 0.2423], ["Zn", 0.7379, 0.7484, 0.4354], ["O", 0.6629, 0.0886, 0.4222], ["O", 0.7907, 0.6807, 0.5797], ["Y", 0.0263, 0.943, 0.4729], ["O", 0.5284, 0.331, 0.8138], ["Y", 0.7768, 0.468, 0.2779], ["Y", 0.3051, 0.3496, 0.6236], ["O", 0.8098, 0.2847, 0.3356], ["Y", 0.9555, 0.0082, 0.7631], ["O", 0.4351, 0.9369, 0.0362], ["Y", 0.6132, 0.3358, 0.9796], ["O", 0.4845, 0.1062, 0.2563], ["O", 0.6459, 0.9037, 0.211], ["O", 0.4406, 0.9769, 0.5557], ["O", 0.1001, 0.1246, 0.4751], ["Zn", 0.3052, 0.5001, 0.0805], ["O", 0.2993, 0.6218, 0.9651], ["O", 0.0907, 0.9867, 0.9119], ["Zn", 0.7598, 0.8123, 0.8436], ["O", 0.1643, 0.4143, 0.0392], ["O", 0.3366, 0.345, 0.24], ["O", 0.8194, 0.6063, 0.1399], ["O", 0.225, 0.898, 0.4748], ["Zn", 0.3954, 0.5906, 0.6484], ["O", 0.0706, 0.9277, 0.2873], ["O", 0.3103, 0.4905, 0.7601], ["Y", 0.4029, 0.8078, 0.4582], ["O", 0.809, 0.3341, 0.9095], ["O", 0.821, 0.6509, 0.8581], ["Y", 0.1569, 0.5326, 0.8709], ["O", 0.458, 0.7567, 0.8617], ["Zn", 0.6904, 0.1185, 0.7739], ["O", 0.5711, 0.7309, 0.4869], ["Zn", 0.1607, 0.2313, 0.3653], ["O", 0.806, 0.0601, 0.8691], ["Zn", 0.4116, 0.6731, 0.2038], ["Zn", 0.789, 0.518, 0.5287], ["O", 0.4586, 0.5467, 0.2994], ["O", 0.7229, 0.2302, 0.6598]]}, "run_times": ["r²SCAN and HSE06 on the channel's crystal in our DFT code (8 atoms): 8 s on 16 vCPUs (Intel Xeon).", "melt, quench and vibrations of the glass with PET-MAD, 6 runs (117 atoms): 1,657 to 2,624 s each on 4 vCPUs (AMD EPYC).", "r²SCAN relaxation of the glass in our DFT code, 6 runs (117 atoms): 136 to 1,255 s each on 16 vCPUs (AMD EPYC, Intel Xeon).", "levels of the glass in our DFT code, once with HSE06 and twice with dielectric-dependent PBE0, 6 runs (117 atoms): 314 to 1,320 s each on 16 vCPUs (AMD EPYC, Intel Xeon).", "melt and quench of the insulator on the channel with PET-MAD, 10 runs (288 atoms): 622 to 1,506 s each on 16 vCPUs (AMD EPYC, Intel Xeon).", "r²SCAN relaxation of the stack in our DFT code, 10 runs (384 atoms): 258 to 739 s each on 16 vCPUs (AMD EPYC, Intel Xeon)."]}